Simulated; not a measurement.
{"material": "P4/mmm TiAlN₂(001) [rock salt (100)] on Fm-3m Ir(100)", "family": "joints between two conductors", "design": {"substrate": "Ir", "film": "TiAlN2", "fit": 1}, "method": "One abrupt interface between two stoichiometric slabs in vacuum, at 0 K, with the film strained to the substrate. Indices are on the axes of each space group's standard setting. Each crystal was relaxed beforehand in r²SCAN+rVV10 in VASP. The learned potential PET-MAD ranked its faces and endings, and with D3 chose the arrangement, and but for magnetic metals and some other magnets set the film's thinning and inner displacements and each slab's far face, which DFT holds as they are. r²SCAN+rVV10 in our DFT code (PAW, 480 eV, dipole correction) relaxed up to 6 Å on each side of the interface, and the same atoms of each slab alone, for up to three pairs of endings. The values are those of the pair with the highest work of separation less the cost of its two cuts, which is the potential's less what the bare slabs gain in DFT.", "check_against_measurements": {"summary": "The works were compared with published values for 30 pairs. The 6 pairs of solid elements, whose values rest on estimated surface energies, were 0.27 J/m² off (root mean square), but the 24 of a metal on a carbide, nitride or boride, mostly measured as liquid drops and then raised by 28% (the median by which the solid metals' calculated surface energies exceed their liquids' measured surface tensions), were 1.3 J/m² too high on average, and their differences hardly beat predicting none (1.15 against 1.26 J/m²). The work functions of 41 faces, nearly all of elements, were 0.31 eV off, and 0.11 eV too low on average. Works between other compounds, and the distance, are unchecked. About a fifth of the library was added after this comparison: most of its magnets, ordered alloys and semimetals, every crystal of over 24 atoms, and those with Pr, Nd or a noble gas.", "properties": {"work of separation": {"bar": "missed, with an error in a change of 1.18 J/m², against a bar of 0.45 and 1.44 for predicting no change", "least_change_taken_as_resolved": "1.45 J/m²"}, "contact potential": {"bar": "missed, with an error in a change of 0.41 eV, against a bar of 0.30 and 0.82 for predicting no change", "least_change_taken_as_resolved": "0.45 eV"}}}, "warnings": ["Under this face, TiAlN₂'s ordered cell has planes with unlike shares of Al and Ti, where a random alloy's are alike. So its bare levels and the values belong to this ordering and ending, and needn't be the alloy's.", "TiAlN₂ is a small ordered cell, which stands for a crystal whose mixed atoms are usually disordered.", "Nothing tests how far the two crystals would react in time, or whether this interface could be grown. Other faces, endings or oxygen contents can give very different values."], "substrate": {"formula": "Ir", "space_group": "Fm-3m", "lattice_lengths_A": [3.833, 3.833, 3.833], "face": "(100)", "cells_in_the_ending": 1, "outer_planes_before_relaxing": "Ir, Ir at 1.9 Å", "bare_work_function_eV": 5.74}, "film": {"formula": "TiAlN2", "space_group": "P4/mmm", "lattice_lengths_A": [2.923, 2.923, 4.207], "face": "(001)", "cells_in_the_ending": 1, "outer_planes_before_relaxing": "TiN, AlN at 2.1 Å", "on_the_relaxed_bare_face": "each element's outermost atom lies at a depth of 0.0 Å for N, 0.0 Å for Ti and 2.0 Å for Al", "note": "The lattice lengths are the unstrained crystal's, and the bare levels the strained film's.", "bare_work_function_eV": 1.79}, "fit": "4 cells of TiAlN₂(001) on 5 of Ir(100), with [010] along [01-3], in 36.7 Å² and 83 atoms; the film is strained by +3.6% and +3.6% in the plane and −2.1% along its normal", "values": {"work_of_separation_J_per_m2": 4.24, "shortest_distance_across_A": 2.08, "contact_potential_eV": -3.95}, "standard_errors": {}, "definitions": {"work_of_separation_J_per_m2": "The energy to part the interface into two relaxed slabs, with the film still strained.", "shortest_distance_across_A": "The shortest distance between an atom of the substrate and one of the film.", "contact_potential_eV": "The film's work function less the substrate's, on the bare faces that join."}, "search": ["the learned potential PET-MAD, with D3's dispersion, relaxed 32 placings of 2 pairs of endings, and has a work of separation of 3.69 J/m² for this one", "TiAlN₂ ends, before relaxing and in one cell of its face, in TiN, AlN at 2.1 Å", "TiAlN₂'s indices are on its ordered cell's axes, and its (001) is the (100) face of its parent rock salt"], "other_endings": ["in the same DFT with TiAlN₂ ending in AlN, TiN at 2.1 Å, which ranks 0.35 J/m² behind: contact potential −2.76 eV and work of separation 3.84 J/m², with a bare work function of 2.97 eV for TiAlN₂ and Al–Ir nearest across (its joined cell's furthest atom, of Al, moved 1.51 Å; less sure, for a rearranged joined cell and the start of a reaction or of mixing)"], "bonding": "shortest distance across 2.08 Å (N–Ir, the film's atom first); contacts within 1.17 times their covalent radii and 0.7 Å of both atoms' shortest: N–Ir 2.7 per nm² at 2.08 Å, Ti–Ir 21.8 per nm² at 2.53–3.06 Å", "structure": {"cell_A": [[2.71, 5.42, 0.0], [-5.42, 2.71, 0.0], [0.0, 0.0, 38.4]], "symbols": "Ir Ir Ir Ir Ir Ir Ir Ir Ir Ir Ir Ir Ir Ir Ir Ir Ir Ir Ir Ir Ir Ir Ir Ir Ir Ir Ir Ir Ir Ir Ir Ir Ir Ir Ir Al N Ti N Al N Ti N Al N Ti N Al N Ti N Al N Ti N Al N Ti N Al N Ti N Al N Ti N Al N Ti N Al N Ti N Al N Ti N Al N Ti N", "substrate_atoms": 35, "positions_from_the_learned_potential_A": [[-2.7, 2.7, 7.15], [-1.35, 4.06, 8.98], [-2.71, 2.71, 10.91], [-1.36, 4.07, 12.84], [-2.72, 2.72, 14.77], [-1.32, 4.03, 16.68], [-2.72, 2.71, 18.49], [-2.7, 5.41, 7.15], [-1.35, 6.77, 8.98], [-2.71, 5.42, 10.91], [-1.36, 6.78, 12.84], [-2.7, 5.42, 14.77], [-1.36, 6.78, 16.67], [-2.7, 5.42, 18.49], [-2.7, 8.12, 7.15], [-4.06, 4.06, 8.98], [-2.71, 8.13, 10.91], [-4.07, 4.07, 12.84], [2.71, 5.42, 14.76], [-4.1, 4.1, 16.68], [-2.71, 8.12, 18.5], [0.01, 2.7, 7.15], [1.36, 4.06, 8.98], [0.0, 2.71, 10.91], [1.36, 4.07, 12.84], [-0.0, 2.71, 14.73], [1.32, 4.03, 16.68], [0.01, 2.71, 18.97], [0.01, 5.41, 7.15], [-1.35, 1.35, 8.98], [0.0, 5.42, 10.91], [-1.36, 1.36, 12.84], [0.0, 5.43, 14.77], [-1.32, 1.39, 16.68], [-0.0, 5.43, 18.49], [1.38, 5.42, 31.16], [-4.73, 3.39, 31.25], [-4.73, 3.39, 29.15], [1.37, 5.42, 29.13], [1.37, 5.42, 27.11], [-4.73, 3.39, 27.11], [-4.73, 3.4, 25.04], [1.37, 5.42, 25.1], [1.37, 5.42, 23.04], [-4.73, 3.42, 23.06], [-4.6, 3.39, 20.81], [1.37, 5.42, 21.15], [0.02, 2.71, 31.16], [-3.38, 6.1, 31.25], [-3.37, 6.1, 29.15], [0.01, 2.71, 29.13], [0.02, 2.71, 27.11], [-3.37, 6.1, 27.11], [-3.38, 6.1, 25.04], [0.01, 2.71, 25.1], [0.02, 2.71, 22.99], [-3.4, 6.1, 23.06], [-3.38, 6.23, 20.81], [0.01, 2.71, 21.06], [-1.34, 6.78, 31.16], [-2.02, 2.03, 31.25], [-2.02, 2.03, 29.15], [-1.34, 6.78, 29.13], [-1.34, 6.77, 27.11], [-2.02, 2.03, 27.11], [-2.01, 2.04, 25.04], [-1.34, 6.78, 25.09], [-1.34, 6.78, 23.06], [-1.99, 2.03, 23.06], [-2.01, 1.9, 20.81], [-1.34, 6.78, 21.2], [-2.69, 4.07, 31.16], [-0.67, 4.74, 31.25], [-0.66, 4.74, 29.15], [-2.7, 4.06, 29.13], [-2.69, 4.06, 27.11], [-0.66, 4.74, 27.11], [-0.66, 4.73, 25.04], [-2.7, 4.07, 25.1], [-2.7, 4.07, 23.04], [-0.67, 4.72, 23.06], [-0.79, 4.74, 20.81], [-2.7, 4.07, 21.15]], "relaxed_positions_A": [[-2.7, 2.7, 7.15], [-1.35, 4.06, 8.98], [-2.71, 2.71, 10.91], [-1.36, 4.07, 12.84], [-2.71, 2.71, 14.76], [-1.32, 4.04, 16.68], [-2.73, 2.71, 18.48], [-2.7, 5.41, 7.15], [-1.35, 6.77, 8.98], [-2.71, 5.42, 10.91], [-1.36, 6.78, 12.84], [-2.71, 5.42, 14.76], [-1.35, 6.78, 16.66], [-2.69, 5.42, 18.49], [-2.7, 8.12, 7.15], [-4.06, 4.06, 8.98], [-2.71, 8.13, 10.91], [-4.07, 4.07, 12.84], [2.71, 5.42, 14.76], [-4.1, 4.09, 16.68], [-2.7, 8.11, 18.49], [0.01, 2.7, 7.15], [1.36, 4.06, 8.98], [0.0, 2.71, 10.91], [1.36, 4.07, 12.84], [0.0, 2.71, 14.73], [1.33, 4.03, 16.68], [0.0, 2.71, 18.95], [0.01, 5.41, 7.15], [-1.35, 1.35, 8.98], [0.0, 5.42, 10.91], [-1.36, 1.36, 12.84], [0.0, 5.42, 14.76], [-1.33, 1.39, 16.68], [-0.0, 5.44, 18.48], [1.37, 5.42, 31.22], [-4.74, 3.39, 31.31], [-4.73, 3.39, 29.21], [1.36, 5.42, 29.2], [1.37, 5.42, 27.17], [-4.73, 3.39, 27.17], [-4.74, 3.41, 25.1], [1.37, 5.42, 25.15], [1.37, 5.42, 23.08], [-4.74, 3.42, 23.11], [-4.6, 3.39, 20.79], [1.36, 5.42, 21.21], [0.02, 2.71, 31.22], [-3.38, 6.1, 31.31], [-3.38, 6.1, 29.21], [0.01, 2.71, 29.2], [0.01, 2.71, 27.17], [-3.38, 6.1, 27.17], [-3.4, 6.09, 25.1], [0.01, 2.71, 25.17], [0.01, 2.71, 22.99], [-3.41, 6.09, 23.11], [-3.38, 6.23, 20.79], [0.01, 2.71, 21.04], [-1.34, 6.78, 31.22], [-2.03, 2.04, 31.31], [-2.02, 2.03, 29.21], [-1.35, 6.78, 29.2], [-1.34, 6.78, 27.17], [-2.02, 2.03, 27.17], [-2.0, 2.04, 25.1], [-1.34, 6.78, 25.14], [-1.34, 6.78, 23.09], [-1.99, 2.04, 23.11], [-2.02, 1.9, 20.79], [-1.35, 6.78, 21.23], [-2.7, 4.07, 31.22], [-0.67, 4.75, 31.31], [-0.67, 4.74, 29.21], [-2.7, 4.07, 29.2], [-2.7, 4.07, 27.17], [-0.67, 4.74, 27.17], [-0.66, 4.72, 25.1], [-2.7, 4.07, 25.15], [-2.7, 4.07, 23.08], [-0.66, 4.71, 23.11], [-0.8, 4.75, 20.79], [-2.7, 4.06, 21.21]], "largest_force_eV_per_A": 0.047}, "run_times": ["structure search with the learned potential PET-MAD and D3 (83 atoms): 186 s on 16 vCPUs (AMD EPYC).", "r²SCAN+rVV10 relaxation of a slab in our DFT code, 5 runs (35 to 83 atoms): 33 to 1,191 s each on 16 vCPUs (Intel Xeon).", "r²SCAN+rVV10 single point of a slab in our DFT code, 5 runs (35 to 83 atoms): 38 to 250 s each on 16 vCPUs (Intel Xeon)."]}